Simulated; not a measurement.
{"formula": "Mn3Si3O10", "space_group": "C2/c", "property": "altermagnetism and spin splitting", "method": {"name": "r²SCAN+U (U = 1.7 eV on Mn)", "program": "dft", "known_error": "Its classing of a given order agreed with a second analysis for all 137 antiferromagnets in our tests, and r²SCAN overstated the largest splitting by 40% in the one metal that we set against photoemission (Yang et al., arXiv:2405.12575)."}, "notes": ["These values belong to the calculated collinear order, which may well not be the real one, and another order would have others.", "The remaining notes are on the crystal's structure and ground state.", "In our tests on oxides of divalent Mn or Ni, the gap in r²SCAN with a U was mostly too narrow, by up to 1.8 eV.", "r²SCAN+U can choose the wrong magnetic order, or give one to a crystal that really has none."], "caution": "Some of these results are doubtful; see the notes after them.", "values": {"is_altermagnet": true, "largest_spin_moment_within_a_sphere_μB": 4.22, "wave_type": "d", "mean_splitting_in_the_top_1_eV_of_filled_states_eV": 0.009, "mean_splitting_in_the_bottom_1_eV_of_empty_states_eV": 0.009, "largest_splitting_in_those_filled_states_eV": 0.045, "is_clearly_below_other_sorts_of_order": false, "best_other_order_less_best_altermagnet_meV_per_magnetic_atom": -0.1}, "structure": {"cell": {"a": 15.333, "b": 4.897, "c": 10.041, "beta": 93.13}, "sites": [["Mn", "4c", 0.25, 0.25, 0], ["Mn", "8f", 0.1543, 0.2196, 0.2697], ["Si", "4e", 0, 0.8058, 0.25], ["Si", "8f", 0.1424, 0.3026, 0.585], ["O", "8f", 0.0499, 0.3934, 0.6458], ["O", "8f", 0.0734, 0.0175, 0.8325], ["O", "8f", 0.1572, 0.0236, 0.1038], ["O", "8f", 0.159, 0.4104, 0.4358], ["O", "8f", 0.2161, 0.484, 0.6752]], "relaxed_in": "r²SCAN+U (U = 1.7 eV on Mn)", "starting_structure": "a calculated one from the Materials Project"}, "ground_state": {"method": "r²SCAN+U", "program": "dft", "energy_above_hull_meV_per_atom": 71, "magnetic_order": "antiferromagnetic", "kind_of_order_is_decided_in_this_method": false}, "notes_on_the_results": {"notes": ["In the calculated order, spins are opposed in half of the Mn1–Mn2 pairs at 3.15 Å and in half at 3.52 Å. An element's sites are numbered as they come in the structure. The real crystal's pattern can be another.", "It is an altermagnet, of d-wave type. No translation or inversion takes one spin's atoms to the other's, but a twofold rotation does. So the two spins' bands are split, with a sign that changes across two surfaces through Γ. Of the orders that were searched, the best that isn't an altermagnet lies within 0.5 meV per Mn of it, which is too close to rank. That compares the best order of each sort on the structure and k-points of the search's rougher runs, and so leaves out what each gains by relaxing. An order that alternates from cell to cell is no altermagnet. For each of the 5 distinct ways to double the cell, the one that is most like this order was also run, with no atom moved from this order's own relaxed structure. The lowest of those, which alternates across the (100) planes, lies within 0.5 meV per Mn of it, which is too close to rank. The energy that is given for the best other order counts the lowest of the doubled cells too.", "The splittings leave out spin–orbit coupling, and are between each band and the same band of the other spin at its k-point. A mean splitting is over a mesh of 251 k-points that is skewed to keep off the planes where symmetry allows no splitting. The largest splitting found in the top 1 eV of the filled states is 0.045 eV, between −1.02 and −0.98 eV from the valence top, at a point near k = (0.55, 0.23, 0.42). Bands are paired in order of energy, which understates a splitting where they cross. Here k is in the reciprocal axes of the conventional cell.", "The remaining notes are on the crystal's structure and ground state.", "The magnetic order is undecided, since the lowest states are too close to rank with confidence.", "The gap depends on the order: in r²SCAN+U and on the same k-points, another state, with a net moment of 5.0 μB per formula unit, has a gap that is 0.06 eV narrower."]}, "run_times": {"this_property": ["r²SCAN+U single point with band energies (32 atoms, 108 k-points, bands at 125 k-points, spin-polarised): 1.8 min on 16 vCPUs (AMD EPYC).", "r²SCAN+U single point, 6 runs (spin-polarised): from 30 s (32 atoms, 48 k-points) to 49 s (64 atoms, 24 k-points) on 16 vCPUs (AMD EPYC), summing to 4.1 min.", "Together these used 94 vCPU-minutes."]}}